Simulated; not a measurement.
{"formula": "Ba6Y2W3O18", "space_group": "R-3m", "property": "Seebeck coefficient against doping and temperature", "of": {"carriers": "holes"}, "method": {"name": "Boltzmann equation at a constant relaxation time, on r²SCAN's bands with spin–orbit coupling", "program": "The DFT code and BoltzTraP2 26.3.1", "known_error": "In our only tests with gaps over 1 eV in r²SCAN, on three oxides and TiCoSb, whose gaps reach 2.2 eV, it fell short of all 14 measured coefficients, typically by a third. Our checks add no k-points between the lines that a note describes, so a value can occasionally be off by several times what they show, above all where many bands cross near an edge, as in a supercell."}, "notes": ["Each mass is that of one parabolic band with as many holes and the same conductivity or Seebeck coefficient.", "The values without an axis are for grains of all orientations side by side.", "While one sign of carrier conducts, the coefficient depends on how the relaxation time changes with energy, and not on its length. The second set of values has scattering in proportion to the density of states, which in doped crystals missed measurements by more, nearly always falling short, and sometimes had the wrong sign.", "Doping only moves the Fermi level in the static crystal's bands, which is crude at 10²¹ per cm³. Phonon drag and polarons are left out, and whether the crystal can be so doped or so heated isn't calculated.", "The remaining notes are on the crystal's structure and ground state.", "In a wide-gap oxide of Ti, V, Nb, Ta, Mo or W, the gap in r²SCAN is typically 0 to 15% below the measured edge of absorption, by our tests."], "caution": "Some of these results are doubtful; see the notes after them.", "values": {"net_doping_per_cm3": [1e+18, 1e+19, 1e+20, 1e+21], "seebeck_coefficient_microvolt_per_K": {"300 K": [761, 563, 369, 188], "600 K": [838, 639, 441, 244], "900 K": [863, 665, 466, 267]}, "seebeck_coefficient_with_scattering_by_density_of_states_microvolt_per_K": {"300 K": [626, 428, 241, 121], "600 K": [788, 590, 394, 218], "900 K": [846, 648, 450, 258]}, "seebeck_coefficient_by_axis_microvolt_per_K": {"a": {"300 K": [765, 567, 373, 196], "600 K": [845, 646, 448, 251], "900 K": [869, 671, 472, 273]}, "c": {"300 K": [745, 546, 349, 152], "600 K": [786, 588, 389, 187], "900 K": [809, 611, 412, 211]}}, "conductivity_over_relaxation_time_1e18_per_ohm_m_s": {"300 K": [0.0067, 0.067, 0.66, 6.3], "600 K": [0.0057, 0.057, 0.57, 5.5], "900 K": [0.005, 0.05, 0.5, 4.9]}, "conductivity_over_relaxation_time_by_axis_1e18_per_ohm_m_s": {"a": {"300 K": [0.0083, 0.083, 0.82, 7.9], "600 K": [0.0075, 0.075, 0.74, 7.3], "900 K": [0.0068, 0.068, 0.68, 6.7]}, "c": {"300 K": [0.0034, 0.034, 0.34, 3.1], "600 K": [0.0022, 0.021, 0.21, 1.9], "900 K": [0.0015, 0.015, 0.15, 1.3]}}, "fermi_level_below_the_valence_band_top_eV": {"300 K": [-0.15, -0.09, -0.03, 0.04], "600 K": [-0.37, -0.25, -0.13, 0.0], "900 K": [-0.61, -0.43, -0.25, -0.06]}, "conductivity_mass_in_electron_masses": {"300 K": [4.2, 4.2, 4.3, 4.5], "600 K": [5.0, 5.0, 5.0, 5.1], "900 K": [5.6, 5.6, 5.6, 5.7]}, "seebeck_mass_in_electron_masses": {"300 K": [8.0, 8.0, 8.2, 8.7], "600 K": [7.2, 7.2, 7.2, 7.0], "900 K": [5.8, 5.8, 5.8, 5.6]}, "highest_power_factor_over_relaxation_time_1e10_W_per_m_K2_s": {"300 K": 22, "600 K": 33, "900 K": 35}, "doping_at_that_power_factor_per_cm3": {"300 K": 1e+21, "600 K": 1e+21, "900 K": 1e+21}, "seebeck_coefficient_at_that_power_factor_microvolt_per_K": {"300 K": 188, "600 K": 244, "900 K": 267}, "gap_of_these_bands_eV": 3.1}, "structure": {"cell": {"a": 5.894, "c": 42.906}, "sites": [["Ba", "6c", 0, 0, 0.0884], ["Ba", "6c", 0, 0, 0.1872], ["Ba", "6c", 0, 0, 0.3639], ["Y", "6c", 0, 0, 0.2752], ["W", "3a", 0, 0, 0], ["W", "6c", 0, 0, 0.4491], ["O", "18h", 0.1531, 0.8469, 0.4186], ["O", "18h", 0.1546, 0.8454, 0.9743], ["O", "18h", 0.1579, 0.8421, 0.5302]], "relaxed_in": "r²SCAN", "starting_structure": "a guess, made by putting other elements into another crystal's structure, and relaxing or resizing it with learned potentials"}, "ground_state": {"method": "r²SCAN", "program": "dft", "energy_above_hull_meV_per_atom": 0, "magnetic_order": "none"}, "notes_on_the_results": {"notes": ["The bands have a gap of 3.10 eV, against a gap of 3.13 eV without spin–orbit coupling.", "The sums count the calculated bands' states within 1.2 eV of the band edges, with BoltzTraP2's limit on the Fermi function's argument (fd._FD_XMAX) set to 60. For the second set, our script finds the mean squared velocity at each energy in bins of 0.005 meV, on up to eight randomly shifted k-meshes.", "BoltzTraP2 interpolated the bands from 739 k-points that symmetry leaves distinct, and misses further points near the edges by about 1 meV. The crystal's lattice planes lie up to 14.3 Å apart, so each k-point near a band edge was put on a line of 16 across the zone, at right angles to those planes. As a check, the sums were repeated with lines of half as many, and with a Fourier series that is smoother from one line to the next, each time with other random shifts. That changes the given tables of Seebeck coefficients and conductivities by 2% or less, with a coefficient's size taken as at least 86 μV/K and at most 500.", "The highest power factor is sought among the dopings of 10¹⁷ to 10²¹ per cm³ that give the coefficient the carriers' own sign, and leave the Fermi level within 0.5 eV of the gap. At 300, 600 and 900 K it is still rising at one of those limits."]}, "run_times": {"this_property": ["r²SCAN+SOC single point with band energies, 3 runs (29 atoms, 25 k-points): from 34 s (bands at 14 k-points) to 2.6 min (bands at 93 k-points) on 16 vCPUs (Intel Xeon), summing to 3.9 min.", "r²SCAN+SOC single point with band energies, 4 runs (29 atoms, 25 k-points): from 2.4 min to 12 min (both of those: bands at 162 k-points) on 16 vCPUs (Intel Xeon), summing to 27 min.", "BoltzTraP2, band interpolation and Boltzmann transport, 3 runs (29 atoms, 29 bands): from 22 s (375 irreducible k-points) to 33 s (739 irreducible k-points) on 4 vCPUs (AMD EPYC), summing to 81 s.", "Together these used 8.4 vCPU-hours."]}}